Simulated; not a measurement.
{"formula": "TbFe3(BO3)4", "space_group": "P3_121", "property": "band gap", "method": {"name": "HSE06, without phonons or spin–orbit coupling", "program": "our DFT code", "known_error": "In our tests on 44 magnetic insulators of 3d metals, HSE06 missed the measured gap, mostly an edge of absorption, by 0.7 eV on average, and was usually too wide."}, "notes": ["Whether the gap is direct is judged in the zone of the magnetic cell, which is twice as large as the crystal's primitive cell and folds its bands.", "Real 4f levels can lie within the gap, and absorb light below it.", "Excitations within a partly filled d shell can absorb light far below this gap.", "The remaining notes are on the crystal's structure and ground state.", "Tb is calculated as trivalent, with its 4f electrons held in the core, so their moment and levels are left out. Its PAW file is pslibrary's, regenerated with an added f projector that was set by agreement with VASP.", "r²SCAN+U can choose the wrong magnetic order, or give one to a crystal that really has none."], "structure": {"cell": {"a": 9.535, "c": 7.578}, "sites": [["Tb", "3a", 0.3352, 0, "1/3"], ["Fe", "3a", 0.8835, 0, "1/3"], ["Fe", "6c", 0.2107, 0.663, 0.9869], ["B", "3b", 0.3317, 0, "5/6"], ["B", "3b", 0.7784, 0, "5/6"], ["B", "6c", 0.127, 0.6775, 0.4829], ["O", "3b", 0.1877, 0, "5/6"], ["O", "3b", 0.9221, 0, "5/6"], ["O", "6c", 0.0053, 0.5313, 0.8534], ["O", "6c", 0.1224, 0.8171, 0.5113], ["O", "6c", 0.1452, 0.4747, 0.1562], ["O", "6c", 0.1471, 0.7852, 0.1467], ["O", "6c", 0.2793, 0.699, 0.4544]], "relaxed_in": "r²SCAN+U (U = 2.5 eV on Fe)", "starting_structure": "a calculated one from the Materials Project"}, "values": {"band_gap_eV": 3.77, "gap_type": "direct", "least_direct_gap_eV": 3.77, "sizes_of_the_largest_moments_within_atomic_spheres_μB": {"Fe": 4.08}}, "measured": ["Measured: ordered moment 4.4 μB (for Fe, roughly, at 2 K, by neutron diffraction, on a powder)."], "ground_state": {"method": "r²SCAN+U", "program": "our DFT code", "energy_above_hull_meV_per_atom": 18, "band_gap_eV": 2.69, "magnetic_order_without_4f_moments": "antiferromagnetic"}, "notes_on_the_results": {"notes": ["The remaining notes are on the crystal's structure and ground state.", "Tb's filled 4f level can really lie above the anions' bands, and narrow the gap greatly. Tb₂O₃'s measured optical gap is 3.8 eV (quoted by Gillen et al., arXiv:1208.0503), while in our test HSE06 gave 5.1 with Tb's 4f shell frozen."]}, "run_times": {"this_property": ["Our DFT code, HSE06 single point with band energies (120 atoms, 9 k-points, bands at 2 k-points, spin-polarised): 34 min on 32 vCPUs (Intel Xeon)."]}}